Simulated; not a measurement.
{"material": "amorphous SiO₂/largely crystalline HfO₂ with an oxide layer of 50% Ac and 50% P", "family": "dipole layers between amorphous silica and largely crystalline hafnia", "design": {"dopant": "P", "codopant": "Ac", "share": 50}, "added_cations_1e14_per_cm2": {"Ac": 3.63, "P": 3.63}, "method": "Learned potentials made this structure. NEP89 quenched the two films, and PET-MAD relaxed them, and then, with every mass set to 25 u, melted the middle of the stack at 5000 K, held it at 3200 K for 4.5 ps, cooled it to 1400 K in 9 ps and then to 100 K, and relaxed it. r²SCAN at 500 eV (PAW, Γ point, dipole correction) then relaxed it for up to 12 steps, towards 0.12 eV/Å. Atoms tagged 0 stayed where the potentials put them, and those tagged 2 moved as one body. The undoped stacks' and crystalline oxides' values were calculated beforehand in the DFT code, with the same PAW files. A threshold shift is the vacuum step of a blank, which is the same stack with a layer of HfO₂, less this stack's. In trials with P alone, no chain of bonds joined the silica to the hafnia in 3 of 16 cells. The shift of such a cell is that of two separate faces with the oxide between them, and not of a bonded gate stack.", "check_against_measurements": "This method missed its check: for six elements, differences between mean shifts were 0.32 V off, where 0.25 was allowed and predicting no change gives 0.44. That supports a large change's direction, and not its size. The other quantities are unchecked. No measured shift was compared for Ac. No measured shift was compared for P.", "limits": "There is no silicon channel, gate metal or fixed charge, and the layer was put at the interface by hand. The potentials have no explicit long-range electrostatics. PET-MAD's energies favour large dipoles more than r²SCAN's do, so it probably exaggerates differences between layers. The slab's free faces can set its gap. The melt's height is fixed by an assumed volume for each oxide, which the added thickness mostly repeats.", "note": "This is one small glass. Its step scatters from glass to glass by 0.6 to 1.2 V, depending on the layer, so only the mean of many is a prediction. A state's shares are as the DFT code divides it among the atoms, and another division would give other shares.", "zero_of_the_shifts": "The blank only adds HfO₂ to HfO₂, which should shift nothing, yet its vacuum step lies 0.26 ± 0.05 V from that of the stack with no layer, for an unknown cause. So the zero of these shifts is unsure by about that much, and those from the blank were mostly more negative than the measured ones.", "threshold_shift_of_all_cells_V": {"mean": -0.328, "standard_error": 0.091, "cells": 127, "mean_from_the_stack_with_no_layer": -0.067}, "r2SCAN": {"vacuum_step_hafnia_less_silica_eV": -2.245, "slab_gap_eV": 3.542, "highest_filled_state_shares": {"O": 0.96, "Si": 0.02, "Hf": 0.01, "Ac": 0.01, "P": 0.0}, "lowest_empty_state_shares": {"O": 0.4, "Si": 0.0, "Hf": 0.6, "Ac": 0.0, "P": 0.0}, "threshold_shift_V": -0.141, "largest_force_left_eV_per_angstrom": 0.106, "dopants": {"Ac": {"effective_coordination_number": 5.54, "oxygen_bond_angstrom": 2.505, "share_of_its_oxygens_on_Si": 0.21, "share_of_its_oxygens_on_Hf": 0.58}, "P": {"effective_coordination_number": 3.9, "oxygen_bond_angstrom": 1.543, "share_of_its_oxygens_on_Si": 0.19, "share_of_its_oxygens_on_Hf": 0.5}}, "Si_O_Si_bridges": 44, "oxygens_on_one_Si": 8, "O_O_bonds": 0}, "structure_from_the_learned_potentials": {"cell_angstrom": [10.5, 10.5, 30.0], "elements": "O Si Si Si O O O Si O O O Si Si O Si O Si Si Si O Si O O Si O O O Si Si O O O O O Si O O Si O O Si O O O O Si O O Si O O O O Si O Si O O O Si Si O O Si O O O O O O O O Hf O O Hf O O O O Hf O O Hf Hf O Hf O O O Hf O Hf O O O O O Hf O Hf O O O Hf O O Hf O O Hf Hf O O Hf O O O O Hf Hf O O O O Hf O Hf O O Hf O O O Hf O O O Hf O Hf O O Hf O O O O Ac P O O O Ac O P O O O O P O O P Ac O Ac O", "tags": "111000111110010001101110010110011100010110000011001010110000011100100001212122111212211222111112212121112212111121222211221111222212112222221121111111111111111111111111", "positions_angstrom": [[5.587, 3.586, 12.032], [4.261, 4.124, 11.354], [6.5, 7.238, 9.042], [1.159, 3.825, 5.862], [6.919, 7.622, 5.878], [6.469, 1.469, 6.099], [9.672, 4.648, 9.841], [7.083, 3.068, 11.735], [3.081, 3.067, 11.857], [7.805, 0.008, 11.063], [7.291, 9.903, 13.69], [8.874, 3.632, 6.188], [10.361, 4.846, 8.363], [1.601, 10.248, 12.466], [3.841, 4.795, 5.666], [1.033, 4.197, 7.449], [7.846, 0.888, 6.777], [7.131, 0.848, 9.836], [4.65, 9.611, 9.83], [4.77, 3.497, 5.267], [8.563, 5.465, 10.69], [1.804, 9.309, 10.088], [1.419, 3.431, 9.98], [8.081, 8.376, 6.762], [1.217, 0.791, 8.099], [7.46, 1.948, 12.853], [1.856, 8.238, 7.28], [7.982, 0.394, 12.649], [0.773, 10.278, 9.291], [8.982, 2.022, 6.481], [10.392, 9.069, 8.732], [8.03, 4.352, 11.752], [2.187, 7.605, 12.148], [0.778, 2.389, 12.27], [2.26, 1.358, 6.996], [3.602, 4.779, 7.265], [3.718, 9.927, 8.49], [0.399, 0.748, 12.035], [2.317, 4.683, 5.074], [7.192, 2.409, 10.26], [2.382, 9.118, 11.568], [7.567, 8.204, 8.321], [1.594, 2.268, 5.848], [10.159, 4.002, 5.236], [4.715, 6.122, 5.344], [6.066, 3.047, 6.15], [3.815, 5.561, 11.966], [5.584, 0.415, 9.812], [0.318, 7.854, 7.755], [0.245, 6.421, 8.529], [9.628, 5.31, 13.839], [8.157, 9.908, 6.221], [7.328, 6.725, 13.487], [4.162, 3.597, 8.208], [0.082, 0.672, 10.451], [2.45, 6.089, 12.709], [7.372, 3.883, 5.626], [3.384, 2.216, 7.809], [7.768, 0.681, 8.362], [3.17, 9.232, 7.113], [5.41, 7.195, 6.354], [4.248, 4.072, 9.749], [7.276, 6.095, 9.886], [8.975, 6.606, 13.21], [5.585, 6.609, 7.869], [2.811, 0.039, 6.22], [3.923, 9.538, 11.299], [9.612, 7.793, 6.634], [8.996, 4.578, 7.51], [4.389, 8.449, 6.422], [5.712, 3.369, 7.722], [2.301, 6.033, 14.296], [4.247, 0.09, 24.498], [2.238, 7.016, 19.223], [5.719, 0.091, 23.113], [5.99, 9.169, 19.424], [2.954, 8.848, 24.87], [8.239, 7.089, 22.918], [4.679, 8.081, 17.977], [1.911, 8.742, 21.257], [3.908, 1.023, 17.683], [8.243, 3.59, 22.919], [4.472, 8.684, 20.742], [4.247, 3.59, 24.5], [6.831, 5.343, 23.404], [7.11, 8.973, 21.267], [8.488, 0.436, 20.875], [5.714, 7.092, 23.11], [0.148, 1.84, 24.921], [0.148, 8.842, 24.923], [0.648, 1.531, 19.388], [10.213, 6.672, 18.299], [0.423, 6.677, 20.144], [10.15, 10.429, 19.852], [7.182, 7.542, 19.105], [2.994, 0.091, 22.912], [5.395, 8.839, 24.926], [2.23, 0.33, 18.989], [9.499, 3.59, 24.501], [9.445, 5.432, 20.72], [1.581, 5.345, 23.399], [7.178, 1.968, 21.234], [8.998, 0.042, 16.047], [0.376, 5.181, 16.441], [1.584, 1.842, 23.397], [0.463, 7.094, 23.108], [9.623, 8.072, 20.519], [6.834, 1.84, 23.406], [7.541, 0.05, 19.178], [1.722, 5.405, 21.286], [7.509, 8.179, 14.729], [3.388, 7.01, 20.831], [5.719, 3.592, 23.113], [6.955, 5.282, 21.296], [1.583, 8.843, 23.396], [0.468, 0.092, 23.107], [0.146, 5.342, 24.923], [5.392, 5.342, 24.926], [1.525, 3.698, 19.061], [2.922, 3.811, 20.816], [9.497, 7.091, 24.5], [8.245, 0.084, 22.92], [8.696, 3.689, 15.979], [5.359, 1.963, 16.91], [4.246, 5.235, 20.736], [3.085, 10.314, 20.739], [2.992, 3.593, 22.916], [9.502, 0.088, 24.499], [8.205, 5.343, 24.874], [8.208, 1.843, 24.875], [8.999, 5.314, 17.102], [2.952, 5.347, 24.869], [8.21, 7.037, 16.412], [2.075, 1.798, 21.137], [6.832, 8.841, 23.403], [2.987, 7.1, 22.914], [0.466, 3.593, 23.108], [2.955, 1.844, 24.869], [4.244, 7.093, 24.498], [5.396, 1.84, 24.926], [7.948, 7.013, 20.852], [6.415, 9.582, 17.18], [8.205, 8.84, 24.876], [8.207, 3.767, 20.668], [8.169, 4.052, 18.645], [3.056, 4.915, 17.343], [3.814, 3.067, 19.004], [4.706, 0.336, 19.435], [1.92, 6.921, 16.57], [1.623, 3.448, 11.425], [9.592, 0.505, 12.907], [9.643, 2.274, 20.57], [3.987, 9.888, 16.458], [7.591, 1.941, 17.104], [9.218, 6.646, 11.59], [5.119, 8.844, 16.708], [10.401, 1.378, 17.495], [5.424, 8.028, 15.471], [0.639, 1.154, 15.117], [1.362, 4.818, 12.182], [2.726, 3.623, 18.009], [2.466, 2.454, 17.047], [9.407, 7.95, 14.039], [0.017, 0.378, 16.231], [0.325, 3.652, 14.673], [5.489, 8.218, 9.846], [9.073, 8.814, 18.001], [0.687, 9.56, 16.665]]}, "structure_after_r2SCAN": {"cell_angstrom": [10.5, 10.5, 30.0], "elements": "O Si Si Si O O O Si O O O Si Si O Si O Si Si Si O Si O O Si O O O Si Si O O O O O Si O O Si O O Si O O O O Si O O Si O O O O Si O Si O O O Si Si O O Si O O O O O O O O Hf O O Hf O O O O Hf O O Hf Hf O Hf O O O Hf O Hf O O O O O Hf O Hf O O O Hf O O Hf O O Hf Hf O O Hf O O O O Hf Hf O O O O Hf O Hf O O Hf O O O Hf O O O Hf O Hf O O Hf O O O O Ac P O O O Ac O P O O O O P O O P Ac O Ac O", "tags": "111000111110010001101110010110011100010110000011001010110000011100100001212122111212211222111112212121112212111121222211221111222212112222221121111111111111111111111111", "positions_angstrom": [[5.597, 3.712, 12.019], [4.284, 4.235, 11.317], [6.486, 7.258, 9.042], [1.159, 3.825, 5.862], [6.919, 7.622, 5.878], [6.469, 1.469, 6.099], [9.661, 4.68, 9.848], [7.089, 3.177, 11.713], [3.079, 3.229, 11.866], [7.824, 0.12, 11.088], [7.304, 10.122, 13.738], [8.874, 3.632, 6.188], [10.361, 4.846, 8.363], [1.632, 10.43, 12.437], [3.841, 4.795, 5.666], [1.033, 4.197, 7.449], [7.846, 0.888, 6.777], [7.142, 0.92, 9.836], [4.669, 9.658, 9.816], [4.77, 3.497, 5.267], [8.563, 5.53, 10.682], [1.796, 9.396, 10.087], [1.465, 3.549, 9.921], [8.081, 8.376, 6.762], [1.217, 0.791, 8.099], [7.451, 2.081, 12.839], [1.856, 8.238, 7.28], [8.017, 0.553, 12.662], [0.735, 10.31, 9.287], [8.982, 2.022, 6.481], [10.392, 9.069, 8.732], [8.054, 4.445, 11.778], [2.19, 7.763, 12.13], [0.773, 2.557, 12.205], [2.26, 1.358, 6.996], [3.602, 4.779, 7.265], [3.718, 9.927, 8.49], [0.404, 0.909, 12.003], [2.317, 4.683, 5.074], [7.18, 2.491, 10.245], [2.394, 9.273, 11.554], [7.567, 8.204, 8.321], [1.594, 2.268, 5.848], [10.159, 4.002, 5.236], [4.715, 6.122, 5.344], [6.066, 3.047, 6.15], [3.848, 5.717, 11.819], [5.602, 0.462, 9.793], [0.318, 7.854, 7.755], [0.245, 6.421, 8.529], [9.788, 5.672, 13.881], [8.157, 9.908, 6.221], [7.379, 6.87, 13.55], [4.162, 3.597, 8.208], [0.059, 0.746, 10.431], [2.505, 6.236, 12.592], [7.372, 3.883, 5.626], [3.384, 2.216, 7.809], [7.768, 0.681, 8.362], [3.17, 9.232, 7.113], [5.41, 7.195, 6.354], [4.268, 4.09, 9.729], [7.244, 6.111, 9.892], [9.017, 6.84, 13.153], [5.585, 6.609, 7.869], [2.811, 0.039, 6.22], [3.94, 9.646, 11.287], [9.612, 7.793, 6.634], [8.996, 4.578, 7.51], [4.389, 8.449, 6.422], [5.712, 3.369, 7.722], [2.462, 6.139, 14.181], [4.755, 0.997, 24.641], [2.621, 7.82, 19.276], [6.228, 0.998, 23.256], [6.469, 9.958, 19.59], [3.463, 9.755, 25.013], [8.748, 7.997, 23.062], [5.121, 8.859, 18.295], [2.475, 9.698, 21.431], [4.238, 1.782, 17.811], [8.751, 4.498, 23.063], [4.985, 9.548, 20.941], [4.756, 4.498, 24.644], [7.34, 6.251, 23.548], [7.716, 9.845, 21.404], [8.897, 1.269, 20.987], [6.223, 7.999, 23.254], [0.656, 2.748, 25.064], [0.656, 9.749, 25.066], [1.051, 2.208, 19.537], [10.612, 7.184, 18.042], [0.881, 6.982, 19.842], [10.659, 11.188, 20.277], [7.631, 8.306, 19.331], [3.502, 0.999, 23.055], [5.903, 9.747, 25.069], [2.688, 1.08, 19.19], [10.008, 4.498, 24.644], [9.878, 6.068, 20.843], [2.089, 6.252, 23.542], [7.568, 2.819, 21.396], [9.42, 0.633, 16.083], [0.766, 5.566, 16.398], [2.093, 2.75, 23.541], [0.972, 8.001, 23.251], [10.286, 8.548, 20.287], [7.343, 2.748, 23.549], [8.049, 0.805, 19.254], [2.172, 6.287, 21.432], [7.572, 8.386, 14.714], [3.736, 7.952, 20.9], [6.228, 4.499, 23.257], [7.436, 6.178, 21.437], [2.092, 9.75, 23.54], [0.977, 1.0, 23.25], [0.654, 6.25, 25.067], [5.901, 6.249, 25.07], [1.944, 4.787, 19.23], [3.401, 4.724, 20.963], [10.005, 7.999, 24.644], [8.754, 0.992, 23.063], [9.078, 4.081, 16.024], [5.636, 2.717, 16.983], [4.661, 6.183, 20.852], [3.63, 11.215, 20.916], [3.5, 4.5, 23.06], [10.01, 0.996, 24.643], [8.714, 6.251, 25.017], [8.716, 2.75, 25.018], [9.348, 5.784, 16.984], [3.46, 6.254, 25.013], [8.448, 7.52, 16.396], [2.509, 2.688, 21.27], [7.341, 9.749, 23.547], [3.496, 8.008, 23.058], [0.975, 4.501, 23.251], [3.464, 2.751, 25.012], [4.752, 8.0, 24.642], [5.904, 2.748, 25.07], [8.575, 7.82, 21.002], [6.822, 10.242, 17.286], [8.714, 9.748, 25.02], [8.533, 4.578, 20.688], [8.526, 4.796, 18.659], [3.516, 5.667, 17.38], [4.175, 3.908, 19.157], [5.197, 1.16, 19.508], [2.2, 7.425, 16.346], [1.635, 3.593, 11.368], [9.628, 0.688, 12.924], [9.971, 3.099, 20.496], [4.375, 10.583, 16.676], [7.905, 2.441, 17.194], [9.194, 6.76, 11.527], [5.473, 9.521, 16.951], [10.839, 1.778, 17.664], [5.623, 8.573, 15.774], [1.152, 1.622, 15.25], [1.383, 4.999, 12.073], [3.096, 4.47, 18.16], [2.698, 3.233, 17.34], [9.392, 8.28, 13.825], [0.436, 0.88, 16.329], [0.688, 4.04, 14.63], [5.49, 8.255, 9.846], [9.416, 9.328, 17.963], [1.054, 10.009, 16.697]]}, "run_times": ["melt and quench of 2 cells with the learned potential PET-MAD, 64 runs (168 atoms): 2,144 to 7,727 s each on 4 vCPUs (AMD EPYC, Intel Xeon).", "r²SCAN relaxation, 127 runs (168 atoms): 392 to 2,006 s each on 16 vCPUs (AMD EPYC, Intel Xeon).", "HSE06 single point, 4 runs (168 atoms): 931 to 1,715 s each on 16 vCPUs (AMD EPYC, Intel Xeon)."]}